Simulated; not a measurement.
{"step": "cyclo[CCCCHCH]* → CCHCHCC*", "face": "Ti₅Si₃(0001)", "about": "Part of a network of reactions for the thermal atomic layer deposition of Ti5Si3 on itself. The slab was cut from the crystal at rev-vdW-DF2's lattice (a = 7.444, c = 5.105 Å), and is 7.7 Å thick, with its lowest 53% of atoms held and Si and Ti outermost. In rev-vdW-DF2 it had the lowest surface energy of 13 endings of 3 low-index faces that aren't polar, each in its smallest cell, at chemical potentials midway between those of the film's equilibria with its two neighbouring solids. It's a magnet in rev-vdW-DF2, with up to 0.3 μB on an atom, and the learned potentials that proposed its structures take no spin. In rev-vdW-DF2's tests of this slab with Cl, CO and an adatom, a finer k-mesh than the energies' moved an energy of adsorption by up to 0.005 eV (0.2%), and more held layers by 0.08 eV (3.8%), where the percentages are of those energies' mean size. The moments lie in the slab's held underside, and the calculated crystal has none. They vary by a few μB a cell with the method and the k-mesh, at little cost in energy. r²SCAN+rVV10 would make the clean slab a stronger magnet, and 10 meV an atom lower than without spin, but that state isn't used.", "method": "Plane-wave PAW DFT in our DFT code. rev-vdW-DF2 made the structures and vibrations, from starts that learned potentials proposed, and r²SCAN+rVV10, optB88-vdW and RPBE are single points on those structures. optB88-vdW is close kin to rev-vdW-DF2, so their agreement shows little, and RPBE has no dispersion, so it binds large fragments too weakly. A star marks what is adsorbed. Each fragment is alone in its cell on a clean face, where a film that grows is crowded and rough. Energies are electronic, with no zero-point energy unless they say so. The slab is Ti54Si36, with its lowest 48 atoms held, in a cell of 1.44 nm² by 22.5 Å, with a dipole correction. Its k-mesh is 2×2 shifted for structures and 3×3 shifted for energies, which are extrapolated from a Gaussian smearing of 0.2 eV. Each energy had a search for lower electronic states. rev-vdW-DF2's also tested for a magnet, and the other methods have spin only where it found one. Wavenumbers are with the slab held still, so by the reduced mass the stretch of a bond to one of its atoms is too low, by up to about half where that atom is much the lighter. Reactants and products are each at their lowest found, and apart, from runs that aren't among those timed here. Atoms count as bonded within 1.22 times the sum of their covalent radii plus 0.1 Å, and hollows of different stacking aren't told apart.", "search": "The learned potential PET-MAD began 18 scans and 40 guesses with the bonds half made, and refined the lowest, which it also tried at 24 other places. Another learned potential climbed from 32 copies of the lowest tops. DFT tried 2 of the lowest paths, and a lower one may exist. Moves between sites and conformers are taken to be faster than the step. One calculator jumped between all these structures, which is the likely cause of any warning on its trajectory's energy.", "known_errors": ["Against 15 barriers of small molecules on Ru, Rh, Ir and NiAl, derived from measurements (three are those of functionals that match molecular beams, one of them RPBE), the mean absolute error was 0.41 eV (46% of the mean size) in rev-vdW-DF2, 0.50 (55%) in r²SCAN+rVV10, 0.35 (39%) in optB88-vdW and 0.16 (18%) in RPBE. On average rev-vdW-DF2 put the 7 from the gas 0.56 eV (77%) too low, the 5 splittings on the surface 0.29 eV (31%) too low and the 3 recombinations 0.28 eV (22%) too high. In rev-vdW-DF2, 29 differences between them of over 0.2 eV (0.87 on average) were 58% off, and 86% had the right sign. So rev-vdW-DF2 missed our pass mark (0.2 eV and 25%, with differences under 50% off and 85% right in sign). RPBE met it. Trends between faces are barely tested. No measured case had a halogen, a precursor or a large ligand, or was on Mo or a silicide.", "A random 162 steps were searched again on PET-MAD alone, about three times as hard and from another seed. In rev-vdW-DF2 its top was over 0.1 eV lower (about 14% of a typical barrier) in 24, and that much higher in 11. Only 10 of the lower ones were converged saddles that lead to the products, and those were at most 0.5 eV lower.", "As a test of the program alone, VASP made r²SCAN+rVV10 single points on the same structures for 1099 steps of smaller fragments without spin. Its barriers differed from our DFT code's by a mean 0.004 eV (0.6% of their mean size), and by at most 0.03."], "outcome": "The top is a saddle that was converged on DFT's forces, with a negative curvature along its mode. DFT relaxations from its two sides gave the structures before and after it. Those could stop at 0.05 eV/Å, so either may be a shelf and no true minimum.", "top_above_the_reactants_eV": {"rev-vdW-DF2": 1.37, "r²SCAN+rVV10": 1.45, "optB88-vdW": 1.32, "RPBE": 1.34, "range": "0.13 eV, 9% of their mean size (0.13 eV without RPBE)"}, "reaction_energy_eV": {"rev-vdW-DF2": 0.89, "r²SCAN+rVV10": 0.9, "optB88-vdW": 0.86, "RPBE": 0.93, "range": "0.07 eV, 8% of their mean size (0.04 eV without RPBE)", "signs": "agree"}, "rates": {"about": "By transition-state theory, at kT/h over the highest in free energy of the top and the two sides, with no tunnelling, diffusion or count of equivalent paths. Where two fragments meet, a constant is per site, and is to be multiplied by both coverages. The adsorbate's atoms vibrate harmonically on a rigid slab, with imaginary modes and those under 50 cm⁻¹ raised to that, which understates the entropy of what is loosely bound.", "°C": [200, 300, 400], "forward": {"rev-vdW-DF2_zero_point_change_to_the_top_eV": -0.07, "rev-vdW-DF2_prefactor_over_the_top_at_300_°C_per_s": "1.2e+13", "log10_rate_constant_per_s": {"rev-vdW-DF2": [-0.8, 1.7, 3.4], "r²SCAN+rVV10": [-1.7, 1.0, 2.8], "optB88-vdW": [-0.2, 2.2, 3.8], "RPBE": [-0.5, 1.9, 3.7], "range": [1.5, 1.2, 1.0], "range_without_RPBE": [1.5, 1.2, 1.0]}}, "backward": {"rev-vdW-DF2_zero_point_change_to_the_top_eV": 0.01, "rev-vdW-DF2_prefactor_over_the_top_at_300_°C_per_s": "4.3e+12", "log10_rate_constant_per_s": {"rev-vdW-DF2": [7.4, 8.3, 9.0], "r²SCAN+rVV10": [6.6, 7.7, 8.4], "optB88-vdW": [7.6, 8.5, 9.1], "RPBE": [8.1, 8.9, 9.5], "range": [1.5, 1.2, 1.1], "range_without_RPBE": [1.0, 0.8, 0.7]}}}, "in_rev-vdW-DF2": {"apart": {"cyclo[CCCCHCH]*": "C to 3 Ti; C to 1 Si and 2 Ti (×2); C to 1 Ti (×2)", "CCHCHCC*": "C to 3 Ti; C to 1 Si and 2 Ti; C to 1 Ti; C to 2 Si and 2 Ti"}, "along_the_path": {"before": {"eV_against_the_top_on_the_structures_mesh": -1.36, "parting_C1–C2_Å": 1.45, "bonded": "C to 3 Ti; C to 1 Si and 2 Ti (×2); C to 1 Ti (×2)"}, "top": {"eV_against_the_top_on_the_structures_mesh": 0.0, "parting_C1–C2_Å": 2.06, "bonded": "C to 1 Si and 3 Ti; C to 1 Si and 2 Ti; C to 1 Ti (×2); C to 2 Ti"}, "after": {"eV_against_the_top_on_the_structures_mesh": -0.11, "parting_C1–C2_Å": 2.52, "bonded": "C to 1 Si and 2 Ti (×2); C to 1 Ti (×2); C to 2 Ti"}}, "at_the_top": {"bonds_to_the_slab_Å": {"C1–Ti(s)": [2.03, 2.17, 2.52], "C1–Si(s)": [2.21], "C2–Si(s)": [1.94], "C2–Ti(s)": [2.07, 2.22], "C3–Ti(s)": [2.34], "C5–Ti(s)": [2.4], "C7–Ti(s)": [2.1, 2.44]}, "own_bonds_Å": {"C2–C3": 1.41, "C3–H4": 1.09, "C3–C5": 1.42, "C5–H6": 1.09, "C1–C7": 1.38, "C5–C7": 1.43}, "bader_charge_e": -2.46, "bader_charges_e": {"C1": -0.93, "C2": -1.04, "C3": -0.1, "H4": 0.07, "C5": -0.11, "H6": 0.06, "C7": -0.4}, "work_function_eV": {"clean": 4.54, "with_it": 4.49}, "d_band_centre_of_the_bonded_atoms_when_clean_eV": 0.95, "moment_of_the_cell_μB": {"clean": 2.07, "with_it": 1.82}, "largest_move_of_a_slab_atom_Å": 0.31, "wavenumbers_cm-1": "255i 204 238 284 330 393 407 499 566 641 786 804 866 1054 1069 1177 1317 1340 1379 3067 3093", "structure_Å": "C1 0.00 0.00 0.92; C2 1.95 -0.59 1.22; C3 2.26 0.45 2.13; H4 3.24 0.51 2.61; C5 1.31 1.50 2.23; H6 1.51 2.41 2.79; C7 0.11 1.24 1.51; Ti(s) 0.73 -1.58 -0.11; Ti(s) -1.10 1.52 -0.18; Ti(s) 1.97 1.22 -0.06; Si(s) -1.77 -0.96 0.03; Si(s) 3.23 -1.17 -0.11"}}, "doubts": ["Some of these results are doubtful; see the notes after them."], "notes_on_the_results": {"doubts": ["cyclo[CCCCHCH]* has no spin in r²SCAN+rVV10, which would make the slab a stronger magnet. Its energy includes rev-vdW-DF2's change with spin less the clean slab's, of 0.00 eV.", "cyclo[CCCCHCH]* had the program's warning on its electronic state: unconfirmed state.", "CCHCHCC* has no spin in r²SCAN+rVV10, which would make the slab a stronger magnet. Its energy includes rev-vdW-DF2's change with spin less the clean slab's, of -0.01 eV.", "The top has no spin in r²SCAN+rVV10, which would make the slab a stronger magnet. Its energy includes rev-vdW-DF2's change with spin less the clean slab's, of -0.02 eV.", "The top had the program's warning on its electronic state: unconfirmed state."]}, "run_times": ["a search for a fragment's poses with the learned potential PET-MAD (97 atoms): 537 s on 16 vCPUs (AMD EPYC).", "a search for a step's saddles with the learned potential PET-MAD (97 atoms): 894 s on 16 vCPUs (Intel Xeon).", "rev-vdW-DF2 search for a saddle and its ends in our DFT code, with the learned potential PET-MAD choosing the steps (97 atoms): 2,222 s on 16 vCPUs (AMD EPYC).", "rev-vdW-DF2 relaxation of a slab in our DFT code (90 atoms): 360 s on 16 vCPUs (AMD EPYC).", "rev-vdW-DF2 single point on a slab in our DFT code, with a search for lower electronic states, 5 runs (90 to 97 atoms): 75 to 2,087 s each on 16 vCPUs (AMD EPYC, Intel Xeon).", "r²SCAN+rVV10 single point on a slab in our DFT code, with a search for lower electronic states, 2 runs (90 to 97 atoms): 187 to 210 s each on 16 vCPUs (AMD EPYC).", "optB88-vdW single point on a slab in our DFT code, with a search for lower electronic states, 2 runs (90 to 97 atoms): 1,075 to 1,603 s each on 16 vCPUs (AMD EPYC, Intel Xeon).", "RPBE single point on a slab in our DFT code, with a search for lower electronic states, 2 runs (90 to 97 atoms): 799 to 1,115 s each on 16 vCPUs (AMD EPYC, Intel Xeon).", "searches for saddles and their ends with a learned potential, and not DFT (97 atoms): 40 s on one shared H100.", "rev-vdW-DF2 force constants of an adsorbate by finite differences in our DFT code, 2 runs (97 atoms): 835 to 1,129 s each on 16 vCPUs (AMD EPYC, Intel Xeon)."]}